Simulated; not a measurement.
{"formula": "C15H13NO5S", "space_group": "P-1", "property": "spin–orbit splittings at the band edges", "method": {"name": "r²SCAN with spin–orbit coupling", "program": "dft", "known_error": "In our tests on 11 semiconductors with no atom heavier than tellurium, r²SCAN's split-off energies were typically 5% under the measured ones (in Carrier and Wei, arXiv:cond-mat/0403409), while its gaps are usually too narrow, and its spin splittings have had only one test against measurement (Sakano et al., arXiv:1205.3005)."}, "notes": ["The bands, and so the gap, were made self-consistent with spin–orbit coupling, with no atom moved.", "The crystal has an inversion, which with time reversal keeps every level twofold, so no band's spins are split.", "Coordinates of k are in the reciprocal axes of the conventional cell."], "caution": "The crystal's structure or ground state is in some doubt; see the notes after the results.", "structure": {"cell": {"a": 6.631, "b": 6.965, "c": 15.347, "alpha": 86.95, "beta": 80.66, "gamma": 74.37}, "sites": [["C", "2i", 0.0152, 0.0114, 0.1833], ["C", "2i", 0.0344, 0.1755, 0.1287], ["C", "2i", 0.0967, 0.7689, 0.9371], ["C", "2i", 0.1276, 0.0957, 0.8272], ["C", "2i", 0.182, 0.2942, 0.1365], ["C", "2i", 0.2416, 0.8713, 0.9471], ["C", "2i", 0.2451, 0.336, 0.4508], ["C", "2i", 0.2558, 0.0376, 0.8931], ["C", "2i", 0.3077, 0.2551, 0.2127], ["C", "2i", 0.3133, 0.7427, 0.5749], ["C", "2i", 0.3527, 0.2655, 0.5211], ["C", "2i", 0.3577, 0.3686, 0.3692], ["C", "2i", 0.4095, 0.3088, 0.8601], ["C", "2i", 0.4223, 0.6694, 0.6444], ["C", "2i", 0.4279, 0.7712, 0.4932], ["H", "2i", 0.1122, 0.9634, 0.235], ["H", "2i", 0.0827, 0.6434, 0.9802], ["H", "2i", 0.0744, 0.3677, 0.4589], ["H", "2i", 0.139, 0.2217, 0.784], ["H", "2i", 0.1426, 0.7757, 0.5839], ["H", "2i", 0.2981, 0.1251, 0.2538], ["H", "2i", 0.2536, 0.4157, 0.8683], ["H", "2i", 0.2681, 0.2445, 0.5858], ["H", "2i", 0.3441, 0.8297, 0.9971], ["H", "2i", 0.3341, 0.6417, 0.7076], ["H", "2i", 0.4727, 0.2501, 0.1873], ["H", "2i", 0.4658, 0.2763, 0.7901], ["H", "2i", 0.521, 0.3685, 0.8877], ["O", "2i", 0.0185, 0.5096, 0.6832], ["O", "2i", 0.1245, 0.8469, 0.4281], ["O", "2i", 0.2036, 0.4318, 0.0857], ["O", "2i", 0.3999, 0.1297, 0.9086], ["O", "2i", 0.4154, 0.8799, 0.3493], ["N", "2i", 0.3143, 0.8379, 0.4188], ["S", "2i", 0.2089, 0.4755, 0.2825]], "relaxed_in": "r²SCAN+rVV10", "starting_structure": "a measured one from the Crystallography Open Database"}, "values": {"r²SCAN_gap_without_the_coupling_eV": 1.62, "r²SCAN_gap_with_the_coupling_eV": 1.62, "valence_top_at": "near k = (0.04, −0.21, 0.29)", "conduction_bottom_at": "zone-boundary point k = (0.5, 0.5, 0.5)", "valence_spin_splitting_meV": 0, "valence_spin_splitting_coefficient_α_eV_Å": 0, "conduction_spin_splitting_meV": 0, "conduction_spin_splitting_coefficient_α_eV_Å": 0}, "ground_state": {"method": "r²SCAN+rVV10", "program": "dft", "energy_above_hull_meV_per_atom": 349, "magnetic_order": "none"}, "notes_on_the_results": {"notes": ["Without the coupling, neither edge is a threefold level that lies clear of the other bands, so no split-off energy is given.", "The remaining notes are on the crystal's structure and ground state.", "Its volume ends 7% smaller and its cell's b ends 6% shorter than in the measured structure from which it began. The calculation leaves out thermal and zero-point expansion.", "In our tests on crystals of molecules, so narrow a gap in r²SCAN+rVV10 was typically 25 to 40% narrower than HSE06's, which may itself be too narrow."]}, "run_times": {"this_property": ["r²SCAN single point, 2 runs (70 atoms): 9 s (18 k-points) and 41 s (72 k-points) on 16 vCPUs.", "r²SCAN single point with band energies, 2 runs (70 atoms, 18 k-points): 15 s (bands at 52 k-points) and 44 s (bands at 82 k-points) on 16 vCPUs.", "r²SCAN+SOC single point with band energies (70 atoms, 18 k-points, with a search for the band edges over many further k-points): 57 s on 16 vCPUs (Intel Xeon).", "Together these used 44 vCPU-minutes."]}}